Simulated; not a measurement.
{"formula": "Cu7Sn", "space_group": "Fm-3m", "property": "electric field gradients and quadrupole couplings", "method": {"name": "r²SCAN", "program": "dft", "known_error": "In our tests on 74 crystals, 83 quadrupole couplings of various elements lay typically 10% from the measured ones, and within 25% four times in five, though small ones can be far off."}, "notes": ["The gradients are for atoms at rest. Vzz is the tensor's principal value of largest size. A coupling is the size of eQVzz/h, for the isotope's tabulated quadrupole moment Q (Stone, IAEA, INDC(NDS)-0833, 2021). A site's number counts its element's sites in the structure's order.", "Spin–orbit coupling is left out, which can move the gradients at and beside Sn. In our tests it moved some heavy elements' by next to nothing, and Bi's in Bi₂Se₃ by over half.", "The remaining notes are on the crystal's structure and ground state.", "r²SCAN puts grey tin, the reference for Sn, about 0.1 eV per atom too far below white tin, the metal (against the real difference in Mehl et al., arXiv:2010.07168). So a metal's formation energy can be about 0.1 eV too high for each Sn atom, as our fit to measured intermetallics also finds, with a wide scatter. That changes its energy above the hull only where elemental Sn is a competing phase."], "caution": "Some of these results are doubtful; see the notes after them.", "values": {"sites": {"Cu1": {"Vzz_1e21_V_per_m2": 0.0}, "Cu2": {"Vzz_1e21_V_per_m2": 2.09, "asymmetry": 0.84, "Vzz_axis": "along ⟨110⟩ (towards a neighbouring Sn)", "isotope": "63Cu", "quadrupole_coupling_size_MHz": 11.1, "highest_NQR_line_MHz": 6.17}, "Sn": {"Vzz_1e21_V_per_m2": 0.0}}}, "structure": {"cell": {"a": 7.421}, "sites": [["Cu", "4a", 0, 0, 0], ["Cu", "24d", 0, 0.25, 0.25], ["Sn", "4b", 0.5, 0.5, 0.5]], "relaxed_in": "r²SCAN", "starting_structure": "a guess, made by putting other elements into a known structure and scaling its cell"}, "ground_state": {"method": "r²SCAN", "program": "dft", "energy_above_hull_meV_per_atom": 59, "magnetic_order": "none"}, "notes_on_the_results": {"notes": ["At Cu2, a coarser mesh of k-points changes the gradient by 6%.", "By Löwdin's projections, Cu2's d orbitals hold 9.79 electrons, and dxy + dx²−y² − (dxz + dyz)/2 − dz² is +0.04, with z along the axis of Vzz. These counts move charge from anions to cations, so they compare only between sites with like neighbours, and to about 0.03 electron. A positive imbalance makes Vzz more positive, but uneven p orbitals, which aren't counted, often outweigh it.", "Where the asymmetry is near 1, Vzz's sign and axis say little."]}, "run_times": {"this_property": ["r²SCAN single point with electric field gradients, 2 runs (8 atoms): 12 s (12×12×12 k-mesh) and 19 s (16×16×16 k-mesh) on 4 vCPUs (AMD EPYC).", "r²SCAN single point (8 atoms, 1,024 k-points): 12 s on 4 vCPUs (AMD EPYC).", "Together these used 2.9 vCPU-minutes."]}}